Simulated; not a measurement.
{"property": "adsorption energy", "adsorbate": "HfCp(NMe2)3", "adsorbate_name": "(cyclopentadienyl)tris(dimethylamido)hafnium", "adsorbate_formula": "C11H23HfN3", "surface": "Ru(0001), with a full layer of H in fcc hollows", "series": ["Adsorption of compounds of Hf on Ru(0001), with a full layer of H in fcc hollows, changing the ligands", "Adsorption of HfCp(NMe2)3 on Ru(0001), changing how the surface is ended"], "definition": "The energy of the slab with one adsorbate, less those of the relaxed clean slab and the free adsorbate, so that a negative one means binding. It has no zero-point, thermal or spin–orbit term.", "method": "Plane-wave PAW DFT, with a dipole correction and Gaussian smearing of 0.2 eV, extrapolated to none. r²SCAN+rVV10 relaxed the slabs at a cutoff of 570 eV with a shifted 2×2 mesh, and their energies are single points with a shifted 3×3 mesh. rev-vdW-DF2 and vdW-DF2 each relaxed the lowest structure and its references again, with no search of its own (so a looser form may be lower in it) and with the slab scaled to its own lattice, at 510 eV (570 for vdW-DF2). The free adsorbate is in a box, at Γ with 0.01 eV of smearing, relaxed from a conformer that the learned potential OrbMol chose. The DFT code's cutoffs are the middle of a smooth edge, and its single points have its search for lower electronic states. The slab's runs have no spin.", "slab": "The slab was cut from the bulk crystal, with 4 atomic layers. The lowest 2 are held at the bulk's places. Its cell has 64 Ru and 16 H, and one adsorbate on one side, which is 0.99 per nm².", "search": "The learned potential PET-MAD with D3 and another learned potential proposed poses from 240 starts and 48 further moves. DFT took a few steps in 14 trials, and went on to relax 5. The search was for the whole molecule, and didn't look for its reactions, whose products may lie much lower. A further search with PET-MAD, from 80 more starts, let the molecule's ligands slip on its metal, and DFT's trials include its best whole poses. Starts were put in contact, so a barrier may lie between the gas and a structure here.", "known_errors": "This sort of face wasn't checked against measurements. On others r²SCAN+rVV10 mostly bound small adsorbates too strongly, with mean errors of 23% for atoms, radicals and CO on bare metals, 31% for other molecules there and 41% on bare conducting compounds. Against the RPA on its own structures, on Cu, Ru, Mo and TiN, r²SCAN+rVV10 bound molecules more strongly by 0.42 eV on average (44%, in 38 cases), and atoms and radicals by 0.45 eV (12%, in 17). rev-vdW-DF2 did so by 21% and 13%. In 70 random cases, two searches that were at least as thorough as this one differed by over 0.05 eV in five (by up to 1.2 eV, or about 50%), and in a sixth only one of them found a minimum with the molecule whole. So a lower structure is missed in a few per cent or more. In 25 cases, 1.3 to 2 times the area moved the energy by 0.02 eV on average (1%), and 0.19 at most. On ten metallic faces two more held layers moved CO's and O's energies by 0.06 eV on average (2%), and by 0.13 at most.", "adsorption_energy_eV": {"r²SCAN+rVV10": -1.05, "rev-vdW-DF2": -0.86, "vdW-DF2": -0.77}, "agreement": "The 3 functionals agree on the sign. They span 0.28 eV, or 27% of r²SCAN+rVV10's value.", "lower_product_from_another_start": {"about": "So in r²SCAN+rVV10 the whole adsorbate is at best metastable. The barrier to this wasn't calculated and may be high, and other products may lie lower.", "binding": "It has become C11H24HfN3 (with H from the slab, with no bond to the surface). Within the slab 3 Ru–H bonds opened.", "energy_from_the_same_zero_eV": {"r²SCAN+rVV10": -1.42, "rev-vdW-DF2": -1.2, "vdW-DF2": -1.07}}, "log10_of_the_desorption_rate_per_s": {"about": "Only an estimate, which takes the binding energy for the barrier. Its prefactor of 1e16 per second is assumed, and could be off by two or three powers of ten. Each 0.1 eV of error in the energy is about another, and r²SCAN+rVV10 mostly binds too strongly, so the true rate is probably higher, and may lie outside the range. A reaction may come first.", "150 °C": {"r²SCAN+rVV10": 3, "range_over_the_functionals": [3, 7]}, "300 °C": {"r²SCAN+rVV10": 7, "range_over_the_functionals": [7, 9]}}, "in_r²SCAN+rVV10": {"geometry": {"about": "A bond here is a distance within 0.4 Å of the sum of two covalent radii, or 0.3 Å with H.", "binding": "No atom of it is within bonding distance of the surface, and it has no ordinary hydrogen bond.", "pair_that_comes_nearest_to_a_bond_ang": {"adsorbate H to surface Ru": 2.91}, "height_of_its_lowest_C_over_the_outermost_Ru_ang": 3.74, "its_most_changed_bonds_free_and_adsorbed_ang": {"Hf–C": [[2.554, 2.483], [2.559, 2.501], [2.537, 2.501], [2.512, 2.542]], "Hf–N": [[2.036, 2.073], [2.047, 2.074], [2.042, 2.045]], "C–N": [[1.457, 1.447], [1.445, 1.453], [1.447, 1.453], [1.445, 1.447]]}, "largest_move_in_the_slab_but_for_H_ang": {"Ru": 0.01}, "shortest_distance_to_its_periodic_images_ang": 3.34}, "parts_of_the_energy_eV": {"straining_the_slab": 0.01, "straining_the_adsorbate": 0.18, "between_its_periodic_images_without_the_slab": -0.05, "joining_the_two_in_those_shapes": -1.19}, "rVV10's_term_within_the_whole_eV": -0.92, "bader_charges_e": {"net_on_the_adsorbate's_atoms": 0.1}, "dipole_of_the_free_adsorbate_debye": 0.21, "work_function_clean_and_covered_eV": [5.08, 4.33], "d_band_centre_of_the_clean_site_from_the_fermi_level_eV": {"Ru": -1.82}, "other_relaxed_structures": [{"binding": "No atom of it is within bonding distance of the surface, and it has no ordinary hydrogen bond.", "energy_from_the_same_zero_eV": -1.02}], "structure": {"about": "In Å, from the slab's nearest atom, with z along the outward normal.", "cell_ang": [[10.788, 0.0, 0.0], [-5.394, 9.343, 0.0], [0.0, 0.0, 31.0]], "adsorbate": ["Hf 2.73 1.28 3.60", "C 2.76 3.28 5.08", "C 3.91 3.39 4.26", "C 3.49 3.62 2.93", "C 2.07 3.64 2.93", "C 1.62 3.43 4.25", "H 2.75 3.09 6.14", "H 4.93 3.29 4.60", "H 4.12 3.74 2.07", "H 1.45 3.79 2.06", "H 0.59 3.38 4.58", "C 1.56 0.03 6.16", "N 2.74 0.20 5.34", "C 3.94 -0.01 6.12", "H 1.50 -0.99 6.56", "H 1.55 0.72 7.02", "H 0.65 0.21 5.57", "H 4.83 0.14 5.51", "H 4.00 0.68 6.97", "H 3.97 -1.03 6.53", "C 4.61 -0.94 2.81", "N 4.50 0.51 2.86", "C 5.82 1.09 2.74", "H 3.64 -1.43 2.84", "H 5.11 -1.27 1.88", "H 5.21 -1.33 3.65", "H 6.36 0.69 1.87", "H 5.78 2.17 2.64", "H 6.44 0.85 3.62", "C -0.36 1.22 2.73", "N 0.92 0.56 2.90", "C 0.72 -0.88 2.90", "H -1.01 1.06 3.61", "H -0.26 2.29 2.56", "H -0.91 0.80 1.87", "H 1.65 -1.41 3.10", "H 0.32 -1.23 1.94", "H 0.00 -1.17 3.68"], "nearest_atoms_of_the_slab": ["H 0.00 0.00 0.00", "H 5.37 0.00 0.00", "H 4.02 -2.34 0.02", "H 1.34 -2.34 0.02", "H -1.36 2.35 0.02", "H 4.04 2.34 0.02", "H 1.33 2.33 0.02", "H 6.73 2.35 0.02", "H 2.68 4.67 0.01", "H 5.38 4.67 0.03", "H 8.08 -0.01 0.03", "H -0.01 4.67 0.03", "H 6.74 -2.34 0.03", "H -1.37 -2.34 0.03", "Ru 6.73 0.78 -1.01", "Ru -1.37 0.78 -1.01", "Ru 5.38 -1.56 -1.01", "Ru -0.02 -1.56 -1.01", "H 2.68 -0.02 0.04", "Ru 2.68 3.11 -1.02", "Ru 5.38 3.12 -1.01", "Ru -0.02 3.12 -1.01", "Ru 1.33 5.45 -1.01", "Ru 4.03 5.45 -1.01", "Ru 1.34 0.78 -1.01", "Ru 4.03 0.78 -1.01", "Ru 2.68 -1.55 -1.01"]}}, "as_the_other_functionals_relaxed_it": {"rev-vdW-DF2": {"lattice_longer_by_percent": 0.5, "distance_from_its_H_to_Ru_ang": 2.95}, "vdW-DF2": {"lattice_longer_by_percent": 3.6, "distance_from_its_H_to_Ru_ang": 3.05}}, "orbital_levels_from_the_vacuum_eV": {"about": "An empty level within 1.2 eV of the vacuum is left out.", "r²SCAN+rVV10": {"free_adsorbate": {"highest_filled": -4.55}}}, "runs_below": "They are those on the slab with its adsorbate, and any that ran out of memory. The references' had like inputs, and are left out with their warnings. The first steps were stopped after six on purpose, which the DFT code can call a failure.", "run_times": ["run in the DFT code that needed more memory: 83 s on 8 vCPUs (AMD EPYC).", "relaxations with a learned potential, and not DFT (118 atoms): 50 s on one shared H100.", "search for poses with the learned potential PET-MAD-S 1.6.0 and D3, 2 runs (118 atoms): 1,532 to 1,603 s each on 16 vCPUs (Intel Xeon).", "r²SCAN+rVV10 first steps from several poses in the DFT code, 4 runs (118 atoms): 787 to 4,144 s each on 8 vCPUs (Intel Xeon).", "r²SCAN+rVV10 relaxation, 7 runs (118 atoms): 145 to 1,142 s each on 8 vCPUs (AMD EPYC, Intel Xeon).", "r²SCAN+rVV10 single point, 5 runs (118 atoms): 244 to 1,321 s each on 16 vCPUs (AMD EPYC, Intel Xeon).", "rev-vdW-DF2 relaxation, 2 runs (118 atoms): 462 to 2,177 s each on 8 vCPUs (AMD EPYC, Intel Xeon).", "rev-vdW-DF2 single point, 2 runs (118 atoms): 116 to 138 s each on 16 vCPUs (AMD EPYC, Intel Xeon).", "vdW-DF2 relaxation, 2 runs (118 atoms): 481 to 635 s each on 8 vCPUs (AMD EPYC, Intel Xeon).", "vdW-DF2 single point, 2 runs (118 atoms): 120 to 303 s each on 16 vCPUs (AMD EPYC, Intel Xeon)."]}